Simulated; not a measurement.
{"fragment": "chd", "formula": "C6H8", "covered_by": "PhEt*, 3 in the cell, or 1.7 a nm²", "abbreviations": {"PhEt": "ethylbenzene, C8H10", "chd": "1,3-cyclohexadiene, C6H8"}, "face": "Mo(110)", "about": "Part of a network of reactions for the thermal atomic layer deposition of Mo on itself. The slab was cut from the crystal at rev-vdW-DF2's lattice (a = 3.149 Å), and is 6.7 Å thick, with its lowest 50% of atoms held. In rev-vdW-DF2's tests of this slab with Cl, CO and an adatom, a finer k-mesh than the energies' moved an energy of adsorption by up to 0.03 eV (1.5%), a wider cell (where the site was the same) by 0.02 eV (0.8%), and more held layers by 0.02 eV (0.9%), where the percentages are of those energies' mean size. ", "method": "Plane-wave PAW DFT in our DFT code. rev-vdW-DF2 made the structures and vibrations, from starts that learned potentials proposed, and r²SCAN+rVV10, optB88-vdW and RPBE are single points on those structures. optB88-vdW is close kin to rev-vdW-DF2, so their agreement shows little. RPBE has no dispersion, so it binds large fragments too weakly, to the slab and to each other. A star marks what is adsorbed. Energies are electronic, with no zero-point energy unless they say so. PET-MAD ran with D3 dispersion. The slab is Mo100, with its lowest 50 atoms held, in a cell of 1.75 nm² by 25 Å, with a dipole correction. Its k-mesh is 2×2 shifted for structures and 3×3 for energies, which are extrapolated from a Gaussian smearing of 0.2 eV. Each energy had a search for lower electronic states. rev-vdW-DF2's also tested for a magnet, and the other methods have spin only where it found one. In a bond or a structure the slab's atoms are marked (s) and the layer's (l), and z is from the slab's highest atom under the layer alone. Atoms count as bonded within 1.22 times the sum of their covalent radii plus 0.1 Å, and hollows of different stacking aren't told apart. Wavenumbers are with the slab held still, so by the reduced mass the stretch of a bond to one of its atoms is too low, by up to about half where that atom is much the lighter. The layer is held still too, so the stretch of a heavy atom's bond to one of its light atoms can be several times too low. The layer's copies are spectators, and whatever the equation names is added to them. Every structure has that same count, which stay whole on the slab but are arranged anew, and its energy is taken against the layer alone, as its own search arranged it, which needn't be the lowest way. What is added can squeeze the spectators into the rest of a small cell, which can cost more than on a wide face at this coverage. Only a metal atom that is added, bare or in a complex, may bond to spectators, and not if one of its ligands is their like. Any other bond to one counts as another species, and so as another step. Whether such a layer would form, or last at a process's temperature, isn't tested here.", "the_layer_alone_in_rev-vdW-DF2": {"copies_by_their_bonds": {"C to 1 Mo (×3); C to 2 Mo (×2); C to 3 Mo": 3}}, "known_errors": ["Against 9 binding energies of H, O and small molecules on Ru, Rh and Ir, derived from measurements, the mean absolute error was 0.33 eV (29% of the mean size) in rev-vdW-DF2, 0.49 (43%) in r²SCAN+rVV10, 0.33 (29%) in optB88-vdW and 0.29 (25%) in RPBE. In rev-vdW-DF2, all of them were too strong. RPBE's error is mostly that of NH₃ and two alkanes, which it binds too weakly or not at all. In rev-vdW-DF2, 7 differences between them of over 0.2 eV (0.61 on average) were 25% off, and 100% had the right sign. So rev-vdW-DF2 missed our pass mark (0.2 eV and 25%, with differences under 50% off and 85% right in sign). Trends between faces are barely tested. No measured case had a halogen, a precursor or a large ligand, or was on Mo or a compound.", "That check is of clean faces. Among spectators only two values were checked, water's binding among O on Ru and CO's barrier to burning among O on Rh (with 0.44 of a layer, against the measured 0.5), and the mean absolute error was 0.18 eV (20% of the mean size) in rev-vdW-DF2, 0.33 (37%) in r²SCAN+rVV10, 0.18 (21%) in optB88-vdW and 0.27 (30%) in RPBE. These are too few for a pass.", "A lower arrangement may exist. A fragment that is no step's reactant has seldom had such a start.", "Of 161 random states and tops on covered faces, a search twice as long from another seed found one lower by over 0.1 eV for 29 (18%), by 1.12 eV at most, and only a higher one for 25. It found one for 1 of the 2 that had none.", "In 14 random cases with no spin in the narrower cells, VASP's r²SCAN+rVV10 gave the saddles' heights over their two ends within 0.008 eV of this program's on average (1.0% of their mean size), and 0.04 eV at worst."], "search": "The learned potential PET-MAD relaxed 73 starts, and then 48 changes to the lowest. Some were set aside, as it broke up (4 starts). Another learned potential relaxed the lowest again. DFT relaxed 4 of the proposed structures.", "reaction": "chd(g) → chd*", "its_energy_eV": {"covered": {"rev-vdW-DF2": -2.24, "r²SCAN+rVV10": -2.53, "optB88-vdW": -2.12, "RPBE": -0.24, "range": "2.29 eV, 128% of their mean size (0.41 eV without RPBE)", "signs": "agree"}, "clean": {"rev-vdW-DF2": -2.67, "r²SCAN+rVV10": -3.04, "optB88-vdW": -2.45, "RPBE": -1.0}}, "rise_from_the_clean_face_eV": {"rev-vdW-DF2": 0.44, "r²SCAN+rVV10": 0.51, "optB88-vdW": 0.33, "RPBE": 0.76, "range": "0.43 eV, 84% of their mean size (0.18 eV without RPBE)", "signs": "agree"}, "in_rev-vdW-DF2": {"bonded": "C to 1 Mo (×3); C to 2 Mo (×2); H to 1 Mo", "bonded_on_the_clean_face": "C to 2 Mo (×2); C to 1 Mo (×2); H to 1 Mo (×2); C to 3 Mo", "bonds_to_the_slab_Å": {"C1–Mo(s)": [2.13], "C3–Mo(s)": [2.44, 2.48], "C5–Mo(s)": [2.23], "C10–Mo(s)": [2.57], "H12–Mo(s)": [1.97], "C13–Mo(s)": [2.42, 2.47]}, "own_bonds_Å": {"C1–C3": 1.47, "C3–C5": 1.48, "C5–C7": 1.52, "C7–C10": 1.53, "C10–H12": 1.17, "C1–C13": 1.48, "C10–C13": 1.51}, "bader_charge_e": -1.05, "bader_charges_e": {"C1": -0.22, "C3": -0.28, "C5": -0.21, "C7": 0.06, "C10": -0.01, "C13": -0.27}, "work_function_eV": {"the_layer_alone": 3.58, "with_it": 3.45}, "wavenumbers_cm-1": "117 134 174 232 237 291 363 427 496 503 567 660 673 744 809 816 850 888 913 971 992 1033 1053 1100 1157 1179 1214 1234 1272 1286 1292 1311 1416 1577 2213 2799 2854 2934 2937 2958 3022 3042", "to_the_nearest_spectators_Å": ["H6–H(l) 1.98", "H8–H(l) 2.07", "H14–H(l) 2.14"], "structure_Å": "C1 0.00 0.00 2.08; H2 0.76 -0.53 2.65; C3 0.14 1.45 1.84; H4 1.16 1.83 2.07; C5 -1.01 2.33 2.17; H6 -0.69 3.30 2.57; C7 -2.05 1.65 3.04; H8 -2.91 2.33 3.19; H9 -1.62 1.46 4.04; C10 -2.51 0.31 2.48; H11 -3.09 -0.26 3.22; H12 -3.34 0.57 1.70; C13 -1.37 -0.54 1.96; H14 -1.43 -1.59 2.29; Mo(s) -0.08 -0.14 -0.05; Mo(s) -1.03 2.45 -0.05; Mo(s) -2.75 -0.13 -0.04; H(l) 0.02 5.14 2.64; H(l) -4.82 1.84 2.56; H(l) -1.80 -3.59 2.93"}, "notes": ["Some of the clean face's values are from a cell of another width."], "run_times": ["a search for a fragment's layers with the learned potential PET-MAD (226 atoms): 3,383 s on 16 vCPUs (AMD EPYC).", "anneals by molecular dynamics, and relaxations with a learned potential, and not DFT (154 atoms): 136 s on one shared H100.", "relaxations with a learned potential, and not DFT, 2 runs (154 to 168 atoms): 2 s each on one shared H100.", "rev-vdW-DF2 relaxation of a slab in our DFT code, 9 runs (154 to 168 atoms): 256 to 682 s each on 16 vCPUs (AMD EPYC, Intel Xeon).", "a run of our DFT code that needed more memory, 3 runs (154 to 168 atoms): 186 to 454 s each on 16 vCPUs (AMD EPYC).", "rev-vdW-DF2 single point on a slab in our DFT code, with a search for lower electronic states, 3 runs (154 to 168 atoms): 259 to 660 s each on 32 vCPUs (AMD EPYC, Intel Xeon).", "a search for a fragment's poses with the learned potential PET-MAD (114 atoms): 567 s on 16 vCPUs (AMD EPYC).", "a search for a fragment's poses among spectators with the learned potential PET-MAD (168 atoms): 1,163 s on 16 vCPUs (Intel Xeon).", "rev-vdW-DF2 single point on a slab in our DFT code, with a search for lower electronic states, 2 runs (154 atoms): 61 to 548 s each on 16 vCPUs (AMD EPYC).", "r²SCAN+rVV10 single point on a slab in our DFT code, with a search for lower electronic states, 2 runs (154 to 168 atoms): 332 to 340 s each on 16 vCPUs (AMD EPYC).", "optB88-vdW single point on a slab in our DFT code, with a search for lower electronic states, 2 runs (154 to 168 atoms): 117 to 133 s each on 16 vCPUs (AMD EPYC).", "RPBE single point on a slab in our DFT code, with a search for lower electronic states, 2 runs (154 to 168 atoms): 88 to 122 s each on 16 vCPUs (AMD EPYC, Intel Xeon).", "rev-vdW-DF2 force constants of an adsorbate by finite differences in our DFT code, 3 runs (168 atoms): 1,337 to 2,133 s each on 16 vCPUs (AMD EPYC, Intel Xeon)."]}